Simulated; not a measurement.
{"material": "amorphous Hf₈₂Al₁₈ oxynitride with 14% N", "nominal_atomic_percent": {"Al": 6.46, "Hf": 29.44, "N": 8.97, "O": 55.12}, "how_its_cells_were_made": "The learned potential PET-MAD-S 1.6 cooled 6 melts of about 101 atoms (starting temperature 4000 to 4500 K) at 87 to 98 K/ps, with its pressure corrected to DFT's, to 45% of their starting temperature, and then to 300 K in a few ps. VASP, in r²SCAN+rVV10 without spin, then relaxed each glass's atoms and volume at 0 K. Springs kept the hot anions from pairing. So fast a quench leaves more disorder than a real glass has, and the composition may really crystallise or unmix.", "cell": "Number 3 of 6. One cell's values scatter about the glass's.", "atoms_in_the_cell": {"Al": 5, "Hf": 30, "N": 9, "O": 54}, "structure": {"method": "A learned potential's quench, last relaxed in r²SCAN+rVV10 by our DFT code.", "cubic_cell_side_angstrom": 10.689, "positions_angstrom": {"Al": [[8.86, 7.62, 3.02], [3.43, 7.48, 7.76], [10.2, 0.52, 9.94], [8.4, 10.38, 7.54], [8.92, 6.07, 0.74]], "Hf": [[8.48, 1.66, 1.71], [0.19, 8.0, 5.48], [2.67, 1.88, 9.35], [2.28, 10.08, 6.9], [5.43, 1.35, 7.09], [6.53, 6.7, 9.55], [8.51, 4.66, 4.2], [0.79, 5.76, 2.49], [9.79, 8.06, 8.5], [0.88, 8.2, 0.41], [0.61, 5.3, 8.38], [10.17, 2.52, 6.92], [0.16, 10.58, 3.58], [7.63, 7.37, 6.02], [3.83, 4.58, 9.25], [3.9, 4.16, 1.68], [1.04, 2.89, 3.66], [4.42, 9.5, 9.6], [5.99, 9.51, 3.29], [0.56, 3.25, 0.5], [5.67, 4.37, 6.58], [7.59, 1.7, 4.75], [3.58, 6.91, 4.58], [2.43, 0.05, 1.36], [7.95, 3.34, 9.48], [7.52, 9.5, 0.33], [2.49, 2.63, 6.42], [4.11, 1.47, 3.9], [4.05, 7.33, 1.38], [5.31, 1.4, 0.72]], "N": [[4.01, 3.03, 7.72], [1.73, 3.83, 9.6], [3.66, 0.52, 10.44], [4.15, 3.07, 10.63], [1.63, 1.23, 7.68], [1.87, 3.98, 2.01], [8.71, 3.09, 5.67], [10.68, 6.72, 9.74], [0.82, 9.68, 1.85]], "O": [[8.12, 7.53, 10.67], [9.65, 3.91, 8.4], [9.88, 8.86, 3.9], [7.75, 3.06, 3.16], [10.51, 2.03, 2.27], [1.34, 9.72, 5.01], [3.23, 8.14, 6.14], [7.26, 0.56, 6.57], [2.1, 6.69, 1.28], [3.54, 0.89, 5.77], [4.93, 2.68, 2.49], [0.96, 3.92, 6.68], [9.08, 6.79, 4.71], [8.18, 9.46, 8.99], [6.68, 2.72, 8.06], [1.56, 6.78, 4.24], [5.68, 5.14, 8.46], [0.56, 8.98, 7.23], [9.09, 0.03, 0.6], [2.71, 8.87, 8.58], [0.05, 9.48, 9.75], [2.99, 8.84, 0.47], [5.03, 7.7, 8.5], [4.41, 10.54, 7.83], [9.48, 2.33, 10.52], [10.47, 6.61, 7.01], [4.31, 8.3, 3.18], [7.08, 5.4, 5.57], [6.13, 10.66, 10.06], [6.34, 8.34, 4.94], [8.23, 5.93, 2.49], [4.56, 5.72, 0.2], [0.46, 1.69, 5.17], [4.35, 0.09, 2.31], [6.83, 0.31, 1.84], [5.85, 0.43, 4.41], [9.52, 0.94, 8.21], [5.6, 8.24, 0.3], [10.18, 4.82, 1.05], [10.19, 7.25, 1.76], [8.87, 8.94, 6.52], [2.15, 1.1, 3.1], [1.12, 1.22, 10.65], [4.12, 5.82, 2.87], [7.77, 6.98, 8.01], [4.31, 5.57, 5.84], [5.67, 2.66, 5.43], [2.93, 3.15, 4.47], [10.53, 4.53, 3.87], [8.83, 0.62, 3.63], [7.57, 8.64, 2.37], [7.06, 2.46, 0.39], [7.73, 5.12, 10.32], [2.64, 5.99, 8.24]]}}, "density": {"method": "The volume that VASP's r²SCAN+rVV10 gave after the learned potential's quench.", "known_error": "It was 4% from the measured density (root mean square) in 45 oxide glasses and dense films.", "g_per_cm3": 8.81}, "thermal_conductivity": {"method": "Calculated by the harmonic theory of Allen and Feldman, in r²SCAN+rVV10 without spin, by our plane-wave PAW DFT code. That relaxed the cell's atoms again at its volume, to 0.003 eV/Å, and found its force constants by perturbation theory, at 500 eV and Γ. They were interpolated to 4×4×4 wavevectors, with the long-ranged forces of the Born charges. A mode's diffusivity sums its couplings to the others by the heat flux, and we gave that sum's delta function a Gaussian's standard deviation of 1.2 meV, which is four spacings of the lower half of the modes. The modes have Bose–Einstein statistics, and the structure is frozen at every temperature. Anharmonicity, the long free paths of sound waves, any electrons' heat and a film's interfaces are left out.", "known_error": "It usually reads low, and it failed its check on films. For about 55 bulk oxide glasses at room temperature, it gave a median 0.8 of the measured value, and 0.65 to 1.1 for eight in ten. About a quarter of those were measured as diffusivities, which we multiplied by our own heat capacities. For 19 oxide and nitride films the median was 0.8 too, but that range was 0.5 to 1.6, and it predicted the changes between one laboratory's films no better than assuming none. In–Zn and In–Ga–Zn oxides read 0.45 to 0.75, and no oxide of Hf or Zr could be checked. Other temperatures are nearly unchecked, and the cold values can be much lower still, as Si₃N₄'s was at 100 K.", "at_300_k_w_per_m_k": 0.804, "along_x_y_and_z_at_300_k_w_per_m_k": [0.74, 0.849, 0.823], "by_temperature_w_per_m_k": {"100 K": 0.392, "150 K": 0.54, "200 K": 0.655, "250 K": 0.741, "300 K": 0.804, "400 K": 0.884, "500 K": 0.929, "600 K": 0.956}}, "dielectric_response": {"method": "Perturbation theory in r²SCAN+rVV10 by our DFT code, on a shifted 2×2×2 mesh, with the ions' part from the harmonic modes at Γ. One soft mode can dominate that part in a cell.", "known_error": "These weren't themselves checked against measurements. In 356 oxide cells both constants were a median 2% above those of a method in VASP, whose static constant erred by about 25% against measured oxides. That one was 1.6 to 1.8 times too high for five of nine films with much La or Zr, and only 0.4 to 0.6 of the four highest measured constants, those of Nb₂O₅, SrTa₂O₆, LaLuO₃ and a bismuth borate.", "electronic_dielectric_constant": 4.53, "static_dielectric_constant": 18.1, "mean_born_charges_e": {"Al": 3.17, "Hf": 4.86, "N": -3.13, "O": -2.47}}, "run_times": ["r²SCAN+rVV10 relaxation, perturbation theory with a field and Allen–Feldman sums in our DFT code (98 atoms): 813 s on 16 vCPUs (AMD EPYC)."]}